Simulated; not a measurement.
{"series": "Wet etching of Si(OH)₃–CH₃, with no further water molecules", "what_changes": "the etchant", "about": "These values are gathered from the members' own records, and the series may have further members that aren't given here. A pair of members is compared in the methods that have both. The methods disagree on it if two put it in opposite orders, each by more than any stated margin, and it's otherwise too close to tell if one is within that margin. Signs are counted likewise. A percentage is null where the mean size is within the margin. Agreement between methods doesn't show that they're right.", "quantities": [{"quantity": "the free-energy barrier at 25 °C, in kJ/mol, as the largest rise from the separate reactants, their complex or an intermediate", "methods_and_checks": ["Each cluster is a free molecule, whose name gives the bond that breaks after a dash, or as atoms 1 and 2 of its SMILES, and one step's rate isn't a film's etch rate. The functionals' values are def2-TZVPD single points by PySCF 2.15.1, in SMD water unless another continuum is named, on B3LYP-D4's structures, which a learned potential proposed, and with B3LYP-D4's vibrations. Any CCSD(T) is Psi4 1.11's DLPNO, with MP2's correction to the basis limit and ωB97M-V's solvation. The separate reactants are the cluster alone, and the etchant with its waters, each at 1 mol/L but for water, which is pure. Every method's barrier is along the path whose top is the lowest found by ωB97M-V, though it may start from a minimum beside that path, and every method's highest free energy is on that same path, which needn't be the lowest by the other methods. These calculations missed their check against measurements. ωB97M-V's barriers are 13 kJ/mol (17%) off on average for molecules in water, and order 49 of 53 clearly different pairs rightly, but its differences are about as far off as the measured ones are large. Against films' etch rates it's 27 kJ/mol (30%) off for Si, Ge and their compounds, and 44 (54%) too low for metals' oxides. It orders only 24 of 35 clear pairs of films rightly, and wrongly makes nitride faster than silica in dilute HF, and Ge slower than Si in H₂O₂.", {"for": ["OH⁻", "H₃O⁺ (hydrolysis)", "F⁻", "HF₂⁻"], "about": "The continuum alone hydrates a small ion too weakly, so with few waters the separate reactants lie too high, by tens of kJ/mol where there are none, and the levels above them are too low. The barrier can still be much higher, with so little water to carry a proton or hydrate the group that leaves."}, {"for": ["OH⁻", "H₃O⁺ (hydrolysis)"], "about": "Water's own path also runs in such a bath, so a barrier above water's doesn't mean that this etchant slows the step."}], "members": [{"member": "water", "note": "Direct.", "ωB97M-V": 210.5, "PBE0-D3(BJ)": 202.5, "r²SCAN-D4": 192.4, "LC-ωPBE-D3(BJ)": 210.3, "CCSD(T)": 219.8, "ωB97M-V in C-PCM": 211.0}, {"member": "OH⁻", "note": "Associative. Its record lists a doubt.", "ωB97M-V": 111.3, "PBE0-D3(BJ)": 114.8, "r²SCAN-D4": 111.7, "LC-ωPBE-D3(BJ)": 123.0, "CCSD(T)": 114.2, "ωB97M-V in C-PCM": 99.7}, {"member": "H₃O⁺ (hydrolysis)", "note": "Direct. Its record lists a doubt.", "ωB97M-V": 128.9, "PBE0-D3(BJ)": 127.0, "r²SCAN-D4": 118.5, "LC-ωPBE-D3(BJ)": 129.2, "CCSD(T)": 134.1, "ωB97M-V in C-PCM": 127.5}, {"member": "HF", "note": "Associative.", "ωB97M-V": 158.1, "PBE0-D3(BJ)": 152.4, "r²SCAN-D4": 140.5, "LC-ωPBE-D3(BJ)": 159.8, "CCSD(T)": 167.0, "ωB97M-V in C-PCM": 163.4}, {"member": "F⁻", "note": "Associative. Its record lists a doubt.", "ωB97M-V": 112.8, "PBE0-D3(BJ)": 116.8, "r²SCAN-D4": 109.0, "LC-ωPBE-D3(BJ)": 129.0, "CCSD(T)": 109.9, "ωB97M-V in C-PCM": 112.9}, {"member": "HF₂⁻", "note": "Associative. Its record lists a doubt.", "ωB97M-V": 141.3, "PBE0-D3(BJ)": 146.7, "r²SCAN-D4": 135.0, "LC-ωPBE-D3(BJ)": 149.5, "CCSD(T)": 143.7, "ωB97M-V in C-PCM": 146.0}], "agreement": {"margin": 4.0, "all methods": {"on_each_member's_sign": {"agree": 6, "disagree": 0}, "on_each_pair's_order": {"agree": 13, "disagree": 1, "too_close_to_tell": 1}}, "PBE0-D3(BJ) against ωB97M-V": {"on_each_member's_sign": {"agree": 6, "disagree": 0}, "on_each_pair's_order": {"agree": 14, "disagree": 0, "too_close_to_tell": 1}, "mean_difference": -0.45, "mean_absolute_difference_as_percent_of_the_mean_size": 3.3, "mean_absolute_difference_in_changes_between_members_as_percent_of_their_mean_size": 15.8}, "r²SCAN-D4 against ωB97M-V": {"on_each_member's_sign": {"agree": 6, "disagree": 0}, "on_each_pair's_order": {"agree": 14, "disagree": 0, "too_close_to_tell": 1}, "mean_difference": -9.3, "mean_absolute_difference_as_percent_of_the_mean_size": 6.6, "mean_absolute_difference_in_changes_between_members_as_percent_of_their_mean_size": 21.4}, "LC-ωPBE-D3(BJ) against ωB97M-V": {"on_each_member's_sign": {"agree": 6, "disagree": 0}, "on_each_pair's_order": {"agree": 13, "disagree": 0, "too_close_to_tell": 2}, "mean_difference": 6.32, "mean_absolute_difference_as_percent_of_the_mean_size": 4.4, "mean_absolute_difference_in_changes_between_members_as_percent_of_their_mean_size": 19.0}, "CCSD(T) against ωB97M-V": {"on_each_member's_sign": {"agree": 6, "disagree": 0}, "on_each_pair's_order": {"agree": 14, "disagree": 0, "too_close_to_tell": 1}, "mean_difference": 4.3, "mean_absolute_difference_as_percent_of_the_mean_size": 3.7, "mean_absolute_difference_in_changes_between_members_as_percent_of_their_mean_size": 12.9}, "ωB97M-V in C-PCM against ωB97M-V": {"on_each_member's_sign": {"agree": 6, "disagree": 0}, "on_each_pair's_order": {"agree": 14, "disagree": 0, "too_close_to_tell": 1}, "mean_difference": -0.4, "mean_absolute_difference_as_percent_of_the_mean_size": 2.7, "mean_absolute_difference_in_changes_between_members_as_percent_of_their_mean_size": 16.0}}}, {"quantity": "the path's highest free energy above the separate reactants at 25 °C, in kJ/mol", "methods_and_checks": ["Each cluster is a free molecule, whose name gives the bond that breaks after a dash, or as atoms 1 and 2 of its SMILES, and one step's rate isn't a film's etch rate. The functionals' values are def2-TZVPD single points by PySCF 2.15.1, in SMD water unless another continuum is named, on B3LYP-D4's structures, which a learned potential proposed, and with B3LYP-D4's vibrations. Any CCSD(T) is Psi4 1.11's DLPNO, with MP2's correction to the basis limit and ωB97M-V's solvation. The separate reactants are the cluster alone, and the etchant with its waters, each at 1 mol/L but for water, which is pure. Every method's barrier is along the path whose top is the lowest found by ωB97M-V, though it may start from a minimum beside that path, and every method's highest free energy is on that same path, which needn't be the lowest by the other methods. These calculations missed their check against measurements. ωB97M-V's barriers are 13 kJ/mol (17%) off on average for molecules in water, and order 49 of 53 clearly different pairs rightly, but its differences are about as far off as the measured ones are large. Against films' etch rates it's 27 kJ/mol (30%) off for Si, Ge and their compounds, and 44 (54%) too low for metals' oxides. It orders only 24 of 35 clear pairs of films rightly, and wrongly makes nitride faster than silica in dilute HF, and Ge slower than Si in H₂O₂.", {"for": ["OH⁻", "H₃O⁺ (hydrolysis)", "F⁻", "HF₂⁻"], "about": "The continuum alone hydrates a small ion too weakly, so with few waters the separate reactants lie too high, by tens of kJ/mol where there are none, and the levels above them are too low. The barrier can still be much higher, with so little water to carry a proton or hydrate the group that leaves."}, {"for": ["OH⁻", "H₃O⁺ (hydrolysis)"], "about": "Water's own path also runs in such a bath, so a barrier above water's doesn't mean that this etchant slows the step."}], "members": [{"member": "water", "ωB97M-V": 210.5, "PBE0-D3(BJ)": 202.5, "r²SCAN-D4": 192.4, "LC-ωPBE-D3(BJ)": 210.3, "CCSD(T)": 219.8, "ωB97M-V in C-PCM": 211.0}, {"member": "OH⁻", "ωB97M-V": 69.2, "PBE0-D3(BJ)": 69.1, "r²SCAN-D4": 62.3, "LC-ωPBE-D3(BJ)": 82.9, "CCSD(T)": 70.1, "ωB97M-V in C-PCM": 38.8}, {"member": "H₃O⁺ (hydrolysis)", "ωB97M-V": 123.2, "PBE0-D3(BJ)": 113.8, "r²SCAN-D4": 106.5, "LC-ωPBE-D3(BJ)": 120.4, "CCSD(T)": 132.0, "ωB97M-V in C-PCM": 108.6}, {"member": "HF", "ωB97M-V": 158.1, "PBE0-D3(BJ)": 152.4, "r²SCAN-D4": 140.2, "LC-ωPBE-D3(BJ)": 159.8, "CCSD(T)": 167.0, "ωB97M-V in C-PCM": 163.4}, {"member": "F⁻", "ωB97M-V": 80.0, "PBE0-D3(BJ)": 79.0, "r²SCAN-D4": 65.8, "LC-ωPBE-D3(BJ)": 97.9, "CCSD(T)": 75.0, "ωB97M-V in C-PCM": 80.8}, {"member": "HF₂⁻", "ωB97M-V": 135.9, "PBE0-D3(BJ)": 140.2, "r²SCAN-D4": 123.0, "LC-ωPBE-D3(BJ)": 149.2, "CCSD(T)": 138.5, "ωB97M-V in C-PCM": 141.4}], "agreement": {"margin": 4.0, "all methods": {"on_each_member's_sign": {"agree": 6, "disagree": 0}, "on_each_pair's_order": {"agree": 14, "disagree": 0, "too_close_to_tell": 1}}, "PBE0-D3(BJ) against ωB97M-V": {"on_each_member's_sign": {"agree": 6, "disagree": 0}, "on_each_pair's_order": {"agree": 15, "disagree": 0}, "mean_difference": -3.32, "mean_absolute_difference_as_percent_of_the_mean_size": 3.7, "mean_absolute_difference_in_changes_between_members_as_percent_of_their_mean_size": 10.2}, "r²SCAN-D4 against ωB97M-V": {"on_each_member's_sign": {"agree": 6, "disagree": 0}, "on_each_pair's_order": {"agree": 14, "disagree": 0, "too_close_to_tell": 1}, "mean_difference": -14.5, "mean_absolute_difference_as_percent_of_the_mean_size": 11.2, "mean_absolute_difference_in_changes_between_members_as_percent_of_their_mean_size": 7.7}, "LC-ωPBE-D3(BJ) against ωB97M-V": {"on_each_member's_sign": {"agree": 6, "disagree": 0}, "on_each_pair's_order": {"agree": 15, "disagree": 0}, "mean_difference": 7.27, "mean_absolute_difference_as_percent_of_the_mean_size": 6.4, "mean_absolute_difference_in_changes_between_members_as_percent_of_their_mean_size": 16.4}, "CCSD(T) against ωB97M-V": {"on_each_member's_sign": {"agree": 6, "disagree": 0}, "on_each_pair's_order": {"agree": 15, "disagree": 0}, "mean_difference": 4.25, "mean_absolute_difference_as_percent_of_the_mean_size": 4.6, "mean_absolute_difference_in_changes_between_members_as_percent_of_their_mean_size": 10.7}, "ωB97M-V in C-PCM against ωB97M-V": {"on_each_member's_sign": {"agree": 6, "disagree": 0}, "on_each_pair's_order": {"agree": 15, "disagree": 0}, "mean_difference": -5.48, "mean_absolute_difference_as_percent_of_the_mean_size": 7.3, "mean_absolute_difference_in_changes_between_members_as_percent_of_their_mean_size": 25.1}}}, {"quantity": "the free energy of the whole reaction with the neutral reagent, between separate molecules with no explicit water at 25 °C, in kJ/mol", "methods_and_checks": ["Each cluster is a free molecule, whose name gives the bond that breaks after a dash, or as atoms 1 and 2 of its SMILES, and one step's rate isn't a film's etch rate. The functionals' values are def2-TZVPD single points by PySCF 2.15.1, in SMD water unless another continuum is named, on B3LYP-D4's structures, which a learned potential proposed, and with B3LYP-D4's vibrations. Any CCSD(T) is Psi4 1.11's DLPNO, with MP2's correction to the basis limit and ωB97M-V's solvation. The separate reactants are the cluster alone, and the etchant with its waters, each at 1 mol/L but for water, which is pure.", "Against eight measured equilibria, ωB97M-V's net reactions are 28 kJ/mol (109%) too favourable for the four in which HF replaces a borate's OH, and 6 (47%) off on average for the rest.", {"for": ["HF"], "about": "Against the NBS tables (Wagman et al., J. Phys. Chem. Ref. Data 11, Suppl. 2, 1982), ωB97M-V in SMD hydrates a lone HF 14 kJ/mol (43%) too weakly, and a water 4 kJ/mol (16%) too strongly, which by itself makes the side with HF too high."}], "members": [{"member": "water", "ωB97M-V": -99.2, "PBE0-D3(BJ)": -93.7, "r²SCAN-D4": -103.7, "LC-ωPBE-D3(BJ)": -94.5, "CCSD(T)": -100.1, "ωB97M-V in C-PCM": -107.6}, {"member": "HF", "ωB97M-V": -133.4, "PBE0-D3(BJ)": -126.5, "r²SCAN-D4": -139.9, "LC-ωPBE-D3(BJ)": -127.5, "CCSD(T)": -135.2, "ωB97M-V in C-PCM": -139.3}], "agreement": {"margin": 4.0, "all methods": {"on_each_member's_sign": {"agree": 2, "disagree": 0}, "on_each_pair's_order": {"agree": 1, "disagree": 0}}, "PBE0-D3(BJ) against ωB97M-V": {"on_each_member's_sign": {"agree": 2, "disagree": 0}, "on_each_pair's_order": {"agree": 1, "disagree": 0}, "mean_difference": 6.2, "mean_absolute_difference_as_percent_of_the_mean_size": 5.3, "mean_absolute_difference_in_changes_between_members_as_percent_of_their_mean_size": 4.1}, "r²SCAN-D4 against ωB97M-V": {"on_each_member's_sign": {"agree": 2, "disagree": 0}, "on_each_pair's_order": {"agree": 1, "disagree": 0}, "mean_difference": -5.5, "mean_absolute_difference_as_percent_of_the_mean_size": 4.7, "mean_absolute_difference_in_changes_between_members_as_percent_of_their_mean_size": 5.8}, "LC-ωPBE-D3(BJ) against ωB97M-V": {"on_each_member's_sign": {"agree": 2, "disagree": 0}, "on_each_pair's_order": {"agree": 1, "disagree": 0}, "mean_difference": 5.3, "mean_absolute_difference_as_percent_of_the_mean_size": 4.6, "mean_absolute_difference_in_changes_between_members_as_percent_of_their_mean_size": 3.5}, "CCSD(T) against ωB97M-V": {"on_each_member's_sign": {"agree": 2, "disagree": 0}, "on_each_pair's_order": {"agree": 1, "disagree": 0}, "mean_difference": -1.35, "mean_absolute_difference_as_percent_of_the_mean_size": 1.2, "mean_absolute_difference_in_changes_between_members_as_percent_of_their_mean_size": 2.6}, "ωB97M-V in C-PCM against ωB97M-V": {"on_each_member's_sign": {"agree": 2, "disagree": 0}, "on_each_pair's_order": {"agree": 1, "disagree": 0}, "mean_difference": -7.15, "mean_absolute_difference_as_percent_of_the_mean_size": 6.1, "mean_absolute_difference_in_changes_between_members_as_percent_of_their_mean_size": 7.3}}}]}